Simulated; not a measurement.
{"formula": "YBi(PO4)2", "space_group": "I-4m2", "property": "second-order optical susceptibility", "method": {"name": "r²SCAN perturbation theory to third order, for the electrons at low frequency with the ions held", "program": "The DFT code, with our own scripts for the figures over directions", "known_error": "In our tests on 17 crystals with gaps over 1.5 eV in r²SCAN, a main entry was typically 15% from the one measured with infrared light and at worst 3 times it, in NaNO₂, and small entries were far rougher."}, "notes": ["The response has local fields but no excitons, and keeps r²SCAN's own gap, which is about 5.9 eV on its k-mesh, though a mesh can miss the band edges.", "d is half of χ⁽²⁾, in Voigt's notation with x, y and z along a, b and c. Symmetry, and Kleinman's at low frequency, gives the entries that aren't listed, and all change sign in the inverted crystal.", "A powder's d is Kurtz and Perry's root mean square over orientations, which ignores phase matching. The largest d is a size, without its sign.", "Miller's ratio is the powder's d over the cube of the mean linear susceptibility.", "The tests that give the known error had no compound of Bi.", "The values leave out spin–orbit coupling.", "The remaining notes are on the crystal's structure and ground state.", "With spin–orbit coupling a gap in r²SCAN is usually too narrow, so it needn't be nearer the real one than the gap without."], "structure": {"cell": {"a": 7.015, "c": 6.11}, "sites": [["Y", "2a", 0, 0, 0], ["Bi", "2c", 0, 0.5, 0.25], ["P", "2b", 0, 0, 0.5], ["P", "2d", 0, 0.5, 0.75], ["O", "8i", 0.1696, 0, 0.6606], ["O", "8i", 0.3247, 0, 0.0966]], "relaxed_in": "r²SCAN", "starting_structure": "a calculated one, made by putting other elements into a structure from the Materials Project or the Crystallography Open Database and relaxing it with the learned potential PET-OMat"}, "values": {"powder_d_pm_per_V": 0.21, "largest_d_with_pump_and_harmonic_polarised_alike_pm_per_V": 0.28, "light_polarised_for_that_d": "at θ = 55° from z and φ = 0° from x", "d_pm_per_V": {"d31": -0.24}, "refractive_indices_for_light_polarised": {"across c": 1.835, "along c": 1.952}, "miller_ratio_pm_per_V": 0.013}, "ground_state": {"method": "r²SCAN", "program": "dft", "energy_above_hull_meV_per_atom": 22, "magnetic_order": "none"}, "notes_on_the_results": {"notes": ["The remaining notes are on the crystal's structure and ground state.", "Without spin–orbit coupling, a wide gap in r²SCAN of an oxide of Bi is typically within about 10% of the measured edge of absorption."]}, "run_times": {"this_property": ["r²SCAN DFPT Raman tensors and χ⁽²⁾ with their ground state (12 atoms, 3×3×3 k-mesh, 4×4×4 k-mesh for the density and further k-points of its own for the field's response): 28 s on 16 vCPUs (Intel Xeon)."]}}